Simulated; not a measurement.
{"formula": "In7Sn2", "space_group": "P-31m", "property": "electric field gradients and quadrupole couplings", "method": {"name": "r²SCAN", "program": "dft", "known_error": "In our tests on 74 crystals, 83 quadrupole couplings of various elements lay typically 10% from the measured ones, and within 25% four times in five, though small ones can be far off."}, "notes": ["Spin–orbit coupling is left out, which can move the gradients at and beside In and Sn. In our tests it moved some heavy elements' by next to nothing, and Bi's in Bi₂Se₃ by over half.", "The remaining notes are on the crystal's structure and ground state.", "r²SCAN puts grey tin, the reference for Sn, about 0.1 eV per atom too far below white tin, the metal (against the real difference in Mehl et al., arXiv:2010.07168). So a metal's formation energy can be about 0.1 eV too high for each Sn atom, as our fit to measured intermetallics also finds, with a wide scatter. That changes its energy above the hull only where elemental Sn is a competing phase."], "caution": "Some of these results are doubtful; see the notes after them.", "structure": {"cell": {"a": 5.811, "c": 8.183}, "sites": [["In", "1a", 0, 0, 0], ["In", "6k", 0.3339, 0, 0.3345], ["Sn", "2c", "1/3", "2/3", 0]], "relaxed_in": "r²SCAN", "starting_structure": "a calculated one from the Alexandria database"}, "values": {"sites": null}, "ground_state": {"method": "r²SCAN", "program": "dft", "energy_above_hull_meV_per_atom": 54, "magnetic_order": "none"}, "notes_on_the_results": {"notes": ["The gradients are for atoms at rest. Vzz is the tensor's principal value of largest size, in 10²¹ V/m², and η its asymmetry. C_Q is the size of eQVzz/h, for ¹¹⁵In, which has spin 9/2 and Q = +772 mb (Stone, IAEA, INDC(NDS)-0833, 2021). A site's number counts its element's sites in the structure's order. None is given as a value, since a gradient at In didn't settle.", "The gradient at In1 didn't settle, since its Vzz of about +0.07 changes by 0.22 on a coarser mesh of k-points.", "The gradient at In2 didn't settle, since its Vzz of about −0.50 changes by 0.18 on a coarser mesh of k-points.", "Vzz at other sites: Sn −1.22. Vzz at Sn is unsure, since it changes much with the k-points.", "At another element's site that isn't called unsure, a coarser mesh of k-points may change the gradient by up to a quarter, or by 0.04 × 10²¹ V/m² where it is small."]}, "run_times": {"this_property": ["r²SCAN single point with electric field gradients, 2 runs (9 atoms): 9 s (968 k-points) and 17 s (1,536 k-points) on 16 vCPUs (AMD EPYC)."]}}